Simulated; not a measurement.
{"property": "adsorption energy", "adsorbate": "SO2", "adsorbate_name": "sulfur dioxide", "adsorbate_formula": "O2S", "surface": "α-quartz SiO₂(0001) with 9.7 geminal silanols per nm²", "series": ["Adsorption of SO2 on hydroxylated SiO₂, changing its form and face"], "definition": "The energy of the slab with one adsorbate, less those of the relaxed clean slab and the free adsorbate, so that a negative one means binding. It has no zero-point, thermal or spin–orbit term.", "method": "Plane-wave PAW DFT, with a dipole correction and Gaussian smearing of 0.01 eV, extrapolated to none. r²SCAN+rVV10 relaxed the slabs at a cutoff of 570 eV with the Γ point. rev-vdW-DF2, RPBE-D3, HSE06-D3 and ωB97M-V are self-consistent single points on those structures, at 510 eV (570 for ωB97M-V). D3 is the dftd3 library's, with zero damping for RPBE and Becke–Johnson damping for HSE06. The free adsorbate is in a box, at Γ. The DFT code's cutoffs are the middle of a smooth edge, and its single points have its search for lower electronic states. The slab's runs have no spin, and that with the adsorbate was tested for a magnetic state.", "slab": "The slab was cut from the bulk crystal, with five planes of Si. Its lowest layers are held at the bulk's places, and their cut bonds are capped with OH. Its top was annealed with the learned potential PET-MAD-S 1.6, and r²SCAN+rVV10 then chose among several forms. Its cell has 35 Si, 84 O and 28 H, and one adsorbate on one side, which is 0.70 per nm².", "search": "The learned potential PET-MAD with D3 proposed poses from 80 starts and 24 further moves. DFT took a few steps in 10 trials, and went on to relax 4. The search was for the whole molecule, and didn't look for its reactions, whose products may lie much lower. Starts were put in contact, so a barrier may lie between the gas and a structure here.", "known_errors": "Against 14 measured energies of small molecules on hydroxylated silica, r²SCAN+rVV10 failed our check. It missed them by 0.51 eV on average (95% of their mean), mostly binding too strongly, and changes between like cases by 0.30 eV (326%). The other methods' errors in the energies were 83% in rev-vdW-DF2, 78% in RPBE-D3, 101% in HSE06-D3 and 93% in ωB97M-V. All but one of those cases set a powder against the best site of a small patch of glass, which has deep hollows and strained Si. They leave out additions across a Si–O bond, by a rule made after the first results. On quartz, the one crystal, r²SCAN+rVV10's error was 5%. In 76 adsorptions of molecules on silicon and, less often, its oxide and nitride, mostly weak ones, the mean differences from our values corrected to CCSD(T) were 8% (0.05 eV) for r²SCAN+rVV10, 10% for rev-vdW-DF2, 12% for ωB97M-V, 15% for RPBE-D3 and 17% for HSE06-D3. In 70 random cases, two searches that were at least as thorough as this one differed by over 0.05 eV in five (by up to 1.2 eV, or about 50%), and in a sixth only one of them found a minimum with the molecule whole. So a lower structure is missed in a few per cent or more. In 25 cases, 1.3 to 2 times the area moved the energy by 0.02 eV on average (1%), and 0.19 at most. In 27 cases on nine crystalline faces, a slab half as thick again moved it by 0.01 eV on average (1%) and 0.08 at most, but on rutile TiO₂(110) the thickness moved it by up to 0.3 eV (12%).", "adsorption_energy_eV": {"r²SCAN+rVV10": -0.37, "rev-vdW-DF2": -0.3, "RPBE-D3": -0.19, "HSE06-D3": -0.35, "ωB97M-V": -0.3}, "agreement": "The 5 functionals agree on the sign. They span 0.18 eV, or 49% of r²SCAN+rVV10's value.", "in_r²SCAN+rVV10": {"geometry": {"about": "A bond here is a distance within 0.4 Å of the sum of two covalent radii, or 0.3 Å with H.", "binding": "No atom of it is within bonding distance of the surface. It accepts 1 hydrogen bond.", "hydrogen_bonds_ang": [{"surface O–H···O": 1.81}], "height_of_its_lowest_O_over_the_outermost_O_ang": 1.88, "its_most_changed_bonds_free_and_adsorbed_ang": {"S–O": [[1.437, 1.449], [1.437, 1.439]]}, "largest_move_in_the_slab_but_for_H_ang": {"O": 0.36}, "shortest_distance_to_its_periodic_images_ang": 10.52}, "parts_of_the_energy_eV": {"straining_the_slab": 0.24, "straining_the_adsorbate": 0.01, "joining_the_two_in_those_shapes": -0.62}, "rVV10's_term_within_the_whole_eV": -0.15, "bader_charges_e": {"net_on_the_adsorbate's_atoms": -0.04, "at_its_closest_bonds_before_and_after": {"surface H (which had bonds to 1 O)": [0.64, 0.65], "adsorbate O (which had bonds to 1 S)": [-1.23, -1.27]}}, "dipole_of_the_free_adsorbate_debye": 1.56, "shift_of_the_vacuum_level_on_adsorption_eV": -0.19, "vibrations": {"about": "Harmonic and unscaled. The slab is fixed. Modes against the surface are rough, and those under 100 cm⁻¹ aren't listed.", "free_per_cm": [1369, 1166, 519], "adsorbed_per_cm": [1327, 1154, 538, 230, 148, 123], "change_of_zero_point_energy_on_adsorption_eV": 0.04}, "other_relaxed_structures": [{"binding": "No atom of it is within bonding distance of the surface, and it has no ordinary hydrogen bond.", "energy_from_the_same_zero_eV": -0.35}], "structure": {"about": "In Å, from the slab's nearest atom, with z along the outward normal.", "cell_ang": [[12.878, 0.0, 0.0], [-6.439, 11.153, 0.0], [0.0, 0.0, 26.0]], "adsorbate": ["O -1.18 -0.53 1.27", "S -2.25 0.45 1.31", "O -1.92 1.79 0.91"], "nearest_atoms_of_the_slab": ["H 0.00 0.00 0.00", "O -3.05 -0.20 -1.01", "O 0.52 0.39 -0.73", "H -3.36 -1.13 -1.03", "H 0.63 2.12 -0.88", "O -4.49 2.05 -0.92", "O -2.26 1.88 -2.34", "Si -3.57 1.08 -1.86", "H -4.05 3.72 -0.95", "H -1.65 4.92 -0.81", "O 1.00 3.00 -1.12", "O -3.64 4.59 -1.13"]}}, "orbital_levels_from_the_vacuum_eV": {"about": "A thin slab's edges differ from a thick crystal's, and may be those of either face. An empty level within 1.2 eV of the vacuum is left out.", "r²SCAN+rVV10": {"clean_slab_over_the_whole_zone": {"highest_filled": -8.37, "lowest_empty": -1.91}, "free_adsorbate": {"highest_filled": -8.32, "lowest_empty": -4.34}, "with_the_adsorbate_on_the_mesh": {"highest_filled": -8.14, "lowest_empty": -4.1, "shares_of_those_on_the_adsorbate": [0.39, 0.93]}}, "HSE06": {"clean_slab_over_the_whole_zone": {"highest_filled": -9.29, "lowest_empty": -1.64}, "free_adsorbate": {"highest_filled": -9.21, "lowest_empty": -3.88}, "with_the_adsorbate_on_the_mesh": {"highest_filled": -8.99, "lowest_empty": -3.63, "shares_of_those_on_the_adsorbate": [0.52, 0.93]}}}, "runs_below": "They are those on the slab with its adsorbate, and any that ran out of memory. The references' had like inputs, and are left out with their warnings. The first steps were stopped after six on purpose, which the DFT code can call a failure.", "run_times": ["search for poses with the learned potential PET-MAD-S 1.6.0 and D3 (150 atoms): 1,035 s on 16 vCPUs (Intel Xeon).", "r²SCAN+rVV10 first steps from several poses in the DFT code, 3 runs (150 atoms): 172 to 664 s each on 8 vCPUs (Intel Xeon).", "r²SCAN+rVV10 relaxation, 3 runs (150 atoms): 47 to 154 s each on 8 vCPUs (AMD EPYC, Intel Xeon).", "r²SCAN+rVV10 forces at displaced structures, for vibrations, in the DFT code (150 atoms): 527 s on 8 vCPUs (AMD EPYC).", "r²SCAN+rVV10 single point, 2 runs (150 atoms): 126 to 166 s each on 8 vCPUs (AMD EPYC).", "rev-vdW-DF2 and RPBE single points (150 atoms): 27 s on 8 vCPUs (AMD EPYC).", "HSE06 single point (150 atoms): 237 s on 8 vCPUs (AMD EPYC).", "ωB97M-V single point (150 atoms): 791 s on 8 vCPUs (AMD EPYC)."]}